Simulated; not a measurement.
{"formula": "CaGe2O5", "space_group": "P-1", "property": "doping limits", "method": {"name": "r²SCAN supercells of the charged native defects, at one k-point, corrected for their size, and set against HSE06's band edges", "program": "VASP 6.6.1, with our DFT code for the band edges and the permittivity, and pydefect 0.10.1 for the correction", "known_error": "Where two crystals' limits differed by 0.75 eV or more, the one with the lower value had reached the higher measured carrier density in 26 of 26 p-type pairs, mostly against three oxides, and 36 of 47 n-type ones, and in wide gaps the limits can be too hopeful by 0.7 eV or more."}, "notes": ["The limits are from vacancies of Ca, Ge and O; the vacancy of a whole GeO₄ ion; interstitial Ca, Ge and O; the antisites O on Ca, O on Ge, Ca on O, Ge on O, Ge on Ca and Ca on Ge. Of the sites of O, only three were calculated. Net charges are in brackets, with any spin. With its electrons paired, each is taken at its usual charges, or, if it has none, at growing charges of both signs, up to one that is too great for it, and beyond 4 only as far as its ions' full charges lead. Unpaired electrons are tried where one of those states has a level for them. A listed state needn't be the defect's stable one anywhere in the gap, and at a high charge may include carriers that the host traps beside it. No molecular ion was calculated as an interstitial. The supercell has 80 atoms, and its images lie 9.9 Å apart. There, at one mean-value k-point, away from Γ, VASP relaxed 129 defect structures with PBEsol, and then, with r²SCAN, each defect's best at each charge that it held. A relaxation stops, often at its first step in the second functional, once it is predicted to gain under 4 meV more in the first or 8 meV in the second, and that gain is counted. One that runs out of steps may have up to 50 meV left. The size correction (after Kumagai and Oba) uses a static permittivity of 10.7 to 12.1 by axis.", "A limit is the Fermi level at which the first of these native defects costs nothing, and says nothing of whether a dopant dissolves or is shallow.", "The remaining notes are on the crystal's structure and ground state.", "The gap in r²SCAN is typically 20 to 30% too narrow, by our tests."], "caution": "Some of these results are doubtful; see the notes after them.", "structure": {"cell": {"a": 5.424, "b": 5.536, "c": 6.882, "alpha": 105.19, "beta": 101.96, "gamma": 106.73}, "sites": [["Ca", "2i", 0.3387, 0.6807, 0.2308], ["Ge", "1a", 0, 0, 0], ["Ge", "1b", 0, 0, 0.5], ["Ge", "2i", 0.3113, 0.6807, 0.7421], ["O", "2i", 0.068, 0.9299, 0.2459], ["O", "2i", 0.0787, 0.6851, 0.8849], ["O", "2i", 0.2597, 0.3571, 0.5812], ["O", "2i", 0.3, 0.8867, 0.589], ["O", "2i", 0.3777, 0.2346, 0.0656]], "relaxed_in": "r²SCAN", "starting_structure": "a measured one from the Crystallography Open Database"}, "values": {"host_band_gap_eV": 4.62, "p_type_limit_above_valence_band_eV": 1.14, "n_type_limit_below_conduction_band_eV": 0.19, "growth_for_these_limits": "the best for each doping"}, "ground_state": {"method": "r²SCAN", "program": "our DFT code", "energy_above_hull_meV_per_atom": 0, "magnetic_order": "none"}, "notes_on_the_results": {"notes": ["Aligned by the mean electrostatic potential, HSE06's valence-band top lies 0.84 eV below r²SCAN's, and its conduction-band bottom 0.33 eV above r²SCAN's, whose gap is 3.46 eV with the supercell's settings. The chemical potentials are bounded by the crystal's competing phases, calculated in our DFT code with r²SCAN at 0 K, and by O₂ at 1000 K and 1 bar, with free energies from CODATA and the NIST-JANAF tables. Any lower form of its own formula is ignored.", "p-type limit: 1.14 eV, counted from the valence-band top into the gap. With the Fermi level there, the O vacancy (2+) costs nothing. This is in the growth that favours p-type doping most, with chemical potentials, counted from the elements at 0 K, of −5.99 eV for Ca, −3.39 eV for Ge and −1.10 eV for O, in equilibrium with O₂ gas at 1000 K and 1 bar and solid CaGeO₃ from the Materials Project.", "In that growth, with the Fermi level at the valence-band top, the formation energies, in the order in which the donors would pin it, are −2.28 eV for the O vacancy (2+), −3.74 eV for the GeO₄ vacancy (4+), −2.56 eV for interstitial Ge (4+), −0.70 eV for Ge on Ca (2+), −1.22 eV for Ca on O (4+), −0.70 eV for the GeO₄ vacancy (3+, spin 1/2), 0.13 eV for Ge on O (4+), 0.11 eV for interstitial Ge (3+, spin 1/2), 0.58 eV for interstitial Ca (2+), 0.69 eV for the O vacancy (+, spin 1/2), 2.26 eV for Ca on O (3+, spin 1/2), 2.29 eV for Ge on O (3+, spin 1/2), 3.98 eV for O on Ge (4+), 2.18 eV for interstitial Ge (2+), 3.62 eV for O on Ge (3+, spin 1/2), 1.42 eV for Ge on Ca (+, spin 1/2), 3.18 eV for Ca on O (2+), 3.50 eV for Ge on O (2+), 4.87 eV for O on Ge (2+), 5.63 eV for O on Ge (+, spin 1/2) and 5.84 eV for interstitial Ge (+, spin 1/2). Where a defect costs more at a greater charge, by these energies it never takes that charge with the Fermi level in the gap. For Ge on O (6+) there is only a rough estimate from PBEsol, by which it would pin the Fermi level later. Around the O vacancy (2+), its 2 nearest Ge (at first 1.82 Å away) move about 0.25 Å outwards.", "n-type limit: 0.19 eV, counted from the conduction-band bottom into the gap. With the Fermi level there, the Ca vacancy (2−) costs nothing. This is in the growth that favours n-type doping most, with chemical potentials, counted from the elements at 0 K, of −4.30 eV for Ca, 0.00 eV for Ge and −2.79 eV for O, in equilibrium with elemental Ge and solid CaGeO₃ from the Materials Project.", "In that growth, with the Fermi level at the conduction-band bottom, the formation energies, in the order in which the acceptors would pin it, are −0.38 eV for the Ca vacancy (2−), 1.14 eV for O on Ca (4−), 0.59 eV for Ca on Ge (2−), 1.53 eV for the Ge vacancy (4−), 1.05 eV for interstitial O (2−), 5.11 eV for O on Ge (6−), 2.84 eV for the Ge vacancy (3−, spin 1/2), 2.88 eV for O on Ca (3−, spin 1/2), 5.51 eV for O on Ge (5−, spin 1/2), 5.59 eV for O on Ge (4−), 6.69 eV for Ge on O (4−), 5.82 eV for Ge on O (3−, spin 1/2), 4.06 eV for Ge on O (2−), 6.26 eV for O on Ge (3−, spin 1/2), 4.30 eV for O on Ca (2−), 2.60 eV for the Ca vacancy (−, spin 1/2), 3.04 eV for interstitial O (−, spin 1/2), 6.84 eV for Ca on O (2−), 3.52 eV for Ca on Ge (−, spin 1/2), 8.04 eV for O on Ge (2−), 4.61 eV for Ge on O (−, spin 1/2), 5.88 eV for O on Ca (−, spin 1/2), 7.19 eV for Ca on O (−, spin 1/2) and 9.65 eV for O on Ge (−, spin 1/2). Where a defect costs more at a greater charge, by these energies it never takes that charge with the Fermi level in the gap. For a lower form of O on Ge (6−) and Ca on O (4−) there is only a rough estimate from PBEsol, by which each would pin the Fermi level later. Around the Ca vacancy (2−), its 7 nearest O (at first 2.29 to 2.52 Å away) move by up to 0.2 Å outwards.", "HSE06 often falls short in a gap this wide. DD-RSH-CAM, a hybrid whose exact exchange follows the crystal's screening in r²SCAN, puts the band edges 6.4 eV apart, by our DFT code and without spin–orbit coupling. In oxides that is often 0.5 eV or more too wide. With its edges in place of HSE06's, the same defects would give a p-type limit of 2.37 eV and an n-type limit of 0.68 eV. In our tests on four oxides and nitrides, published n-type limits lay within about 0.2 eV of DD-RSH-CAM's, and three p-type ones between the two hybrids'.", "O on Ca (2+) and O on Ca (+) are left out, since each doesn't hold that charge here, and takes electrons from the valence band or from distant atoms. Whether a defect holds a charge was tested only in PBEsol or r²SCAN, so a state that is left out might be held with the Fermi level between r²SCAN's band edge and HSE06's.", "Another form of this crystal is 2 meV per atom lower, so this one may be unstable to a distortion that this supercell can't hold."]}, "run_times": {"this_property": ["Our DFT code, r²SCAN single point (16 atoms, 60 k-points): 7 s on 4 vCPUs (AMD EPYC).", "Our DFT code, HSE06 single point with band energies (16 atoms, 36 k-points, bands at 1 k-point): 27 s on 16 vCPUs (AMD EPYC).", "Our DFT code, r²SCAN single point with band energies (16 atoms, 120 k-points, bands at 4 k-points): 8 s on 16 vCPUs (AMD EPYC).", "Our DFT code, r²SCAN DFPT Γ-point phonons, permittivity and Born charges with their ground state (16 atoms, 60 k-points, 60-point k-mesh for the density and further k-points of its own for the field's response): 38 s on 16 vCPUs (AMD EPYC).", "pydefect, finite-size charge corrections, 174 runs: 2 to 4 s each on 4 vCPUs, summing to 7.4 min.", "Our DFT code, r²SCAN DFPT permittivity and Born charges with their ground state (16 atoms, 60 k-points, 60-point k-mesh for the density and further k-points of its own for the field's response): 22 s on 16 vCPUs (AMD EPYC).", "Our DFT code, RPA@r²SCAN dielectric matrix at one q-point with its ground state (16 atoms, 4 k-points, 758 empty bands, 150 eV screening cutoff): 13 s on 16 vCPUs (AMD EPYC).", "Our DFT code, DD-RSH-CAM single point (16 atoms, 36 k-points): 45 s on 16 vCPUs (AMD EPYC).", "Our DFT code, DD-RSH-CAM's screened stand-in single point with band energies (16 atoms, 36 k-points, bands at 1 k-point): 61 s on 16 vCPUs (AMD EPYC).", "Its runs, timed or not, include those on the perfect crystal, and any on an element, but not those behind its hull of competing phases."]}}